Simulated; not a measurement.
{"formula": "YHfIn6", "space_group": "P4/mmm", "property": "orbital make-up of the electronic states", "method": {"name": "r²SCAN, with Löwdin's projections of the states", "program": "our DFT code", "known_error": "In our tests on 61 crystals, our DFT code and VASP agreed within 0.05 eV on a centre and 1 point on a share nine times in ten, but another choice of orbitals often changes a share by 10 to 60% of itself, and typically moves a centre by 0.1 eV, or by 0.3 for an early metal's d and 0.7 for a metal's p."}, "notes": ["Our DFT code projects the states on free atoms' orbitals, made orthogonal by Löwdin's method, and our own script averages over energy, so counts and shares are approximate.", "A shell's centre is the mean energy of the middle 80% of its filled states, over all its element's atoms, and its marks are the means around their 10% and 90% points. Its count includes its share of the bonds, so a formally empty shell has one too.", "Energies are from the Fermi level, and states are counted down to −17 eV. A shell may have gaps between its marks, so its centre is a mean and needn't be a level. Weight in a distant band can pull a mark far out, and the centre too.", "Densities of states are of both spins, and are converged to about 5%, except beside narrow peaks and in dips. Those at the Fermi level are averaged over about 0.1 eV, so beside a steep edge they take in its tail.", "The rest of the states lies in shells that aren't named, such as most elements' outer s, or in no orbital, as between the atoms. Most metals' empty p shells aren't projected on, so their neighbours' counts and shares take in part of that weight.", "The d shell of Y is wide enough to take in part of the neighbours' states, so its weight in the filled states and at the Fermi level can be too high.", "These states are calculated without spin–orbit coupling, which would split Hf 5d and In 5p."], "structure": {"cell": {"a": 4.547, "c": 9.026}, "sites": [["Y", "1a", 0, 0, 0], ["Hf", "1b", 0, 0, 0.5], ["In", "1c", 0.5, 0.5, 0], ["In", "1d", 0.5, 0.5, 0.5], ["In", "4i", 0, 0.5, 0.2583]], "relaxed_in": "r²SCAN", "starting_structure": "a calculated one from the Alexandria database"}, "values": {"filled_shells": {"Y 4d": {"electrons_per_atom": 2.4, "centre_eV": -2.44, "lower_mark_eV": -6.2, "upper_mark_eV": -0.6}, "Hf 5d": {"electrons_per_atom": 3.2, "centre_eV": -2.33, "lower_mark_eV": -5.9, "upper_mark_eV": -0.5}, "In 5s": {"electrons_per_atom": 1.1, "centre_eV": -5.81, "lower_mark_eV": -9.1, "upper_mark_eV": -1.7}, "In 5p": {"electrons_per_atom": 2.0, "centre_eV": -3.65, "lower_mark_eV": -7.9, "upper_mark_eV": -1.0}}, "states_at_the_fermi_level_per_eV_per_atom": 0.31, "mean_states_per_eV_per_atom_in_ranges_from_the_fermi_level": {"−1.5 to 0 eV": 0.38, "−0.3 to 0 eV": 0.31, "0 to 0.3 eV": 0.45, "0 to 1.5 eV": 0.56}, "shares_at_the_fermi_level_percent": {"In 5p": 40, "Hf 5d": 23, "In 5s": 18, "Y 4d": 15, "the rest": 5}, "states_at_the_fermi_level_per_eV_per_atom_of_its_element": {"Y 4d": 0.38, "Hf 5d": 0.57, "In 5s": 0.075, "In 5p": 0.17}}, "ground_state": {"method": "r²SCAN", "program": "our DFT code", "energy_above_hull_meV_per_atom": 39, "magnetic_order": "none"}, "notes_on_the_results": {"notes": ["Within 1.5 eV of the Fermi level the density of states, per eV and atom and averaged over about 0.1 eV, is highest (0.74) at the upper end of that range. Within 1.5 eV of the Fermi level it is lowest (0.26) at −0.05 eV."]}, "run_times": {"this_property": ["Our DFT code, r²SCAN single point with density of states (8 atoms, 256 k-points, 1,800-point k-mesh for the density of states): 18 s on 16 vCPUs (AMD EPYC)."]}}